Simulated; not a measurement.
{"formula": "NbNi2P2", "space_group": "P-3m1", "property": "relaxed structure and formation energy", "method": {"name": "r²SCAN", "program": "dft", "known_error": "On compounds other than oxides and halides in our tests, it missed measured formation enthalpies by 0.06 eV per atom and volumes by 1.6% on average. Its competing phases and elements may have used any of our builds. Put on one zero, their energies agreed within 0.13 meV per atom in nine of ten, but about one magnetic run in fifty ended in another state."}, "notes": ["A learned potential took the relaxation's first steps, and DFT finished it. No distortion of lower symmetry was looked for, except any that an order of spins or orbitals brings, so the crystal may be unstable against one.", "The hull is built from a list of measured and predicted phases of these elements, in the same method. Most of those were relaxed by a learned potential and then loosely by DFT, which in a few left the potential's cell as it was.", "In our tests the cohesive energies of 22 transition metals missed by 0.4 eV per atom on average, and a compound carries its elements' errors in proportion.", "The states at the Fermi level are averaged over about 0.1 eV.", "The formation energy is relative to bcc Nb, ferromagnetic fcc Ni and black P (measured enthalpies usually start from red P or else from white P, which lies higher).", "Our list of phases has no other structure of this formula, so none was compared."], "values": {"formation_energy_eV_per_atom": -0.758, "energy_above_hull_meV_per_atom": 6, "cohesive_energy_eV_per_atom": 5.26, "band_gap_eV": 0.0, "states_at_fermi_level_per_eV_per_atom": 0.6, "unenhanced_sommerfeld_coefficient_mJ_per_K2_per_mol_of_atoms": 1.42, "density_g_per_cm3": 6.71, "volume_Å3_per_atom": 13.47, "magnetic_order": "none", "dimensions_of_bonding": 3, "is_polar": false, "nearest_neighbours_Å": {"Ni–P": 2.17, "Nb–P": 2.6}, "neighbours": {"Nb": "6 P at 2.60 Å and 6 Ni at 2.94 Å [NbP₆ octahedron]", "Ni": "4 P (3 at 2.17 and 1 at 2.25 Å), 3 Ni at 2.72 Å and 3 Nb at 2.94 Å [NiP₄ tetrahedron, angles 104 to 114°]", "P": "4 Ni (3 at 2.17 and 1 at 2.25 Å) and 3 Nb at 2.60 Å"}, "shortest_distances_of_other_pairs_Å": {"Nb–Nb": 3.65}, "lowest_mixture_of_other_formulas": [{"formula": "Nb2Ni12P7", "space_group": "P-6", "share_of_atoms": 0.6, "formation_energy_eV_per_atom": -0.646, "structure_is_by_analogy": true}, {"formula": "NbNiP2", "space_group": "P6_3/mmc", "share_of_atoms": 0.229, "formation_energy_eV_per_atom": -0.814, "structure_is_by_analogy": true}, {"formula": "NbP", "space_group": "I4_1md", "share_of_atoms": 0.171, "formation_energy_eV_per_atom": -1.107, "structure_is_from": "the Materials Project"}], "energy_above_that_mixture_meV_per_atom": 6}, "structure": {"cell": {"a": 3.651, "c": 5.835}, "sites": [["Nb", "1a", 0, 0, 0], ["Ni", "2d", "1/3", "2/3", 0.3521], ["P", "2d", "1/3", "2/3", 0.7379]], "relaxed_in": "r²SCAN", "before_relaxation": {"source": "a calculated one from the Alexandria database", "space_group": "P-3m1", "cell": {"a": 3.682, "c": 5.858}, "sites": [["Nb", "1a", 0, 0, 0], ["Ni", "2d", "1/3", "2/3", 0.3503], ["P", "2d", "1/3", "2/3", 0.7386]]}}, "notes_on_the_results": {"notes": ["Through its 6 P, Nb shares edges with 6 Nb and 6 Ni, and corners with 12 Ni. Through its 4 P, Ni shares edges with 3 Nb and 3 Ni, and corners with 6 Nb and 6 Ni (Ni–P–Ni 114°).", "The NbNiP₂ in the mixture lies 11 meV per atom below a measured form, which is in space group Pnma (COD 1524303).", "The relaxed crystal is itself among the listed phases, one from Alexandria.", "No lower state came from starting with parallel or opposed spins."]}, "run_times": {"relaxation_and_ground_state": ["The learned potential PET-OMat, first guess at the structure, which DFT may not use (5 atoms): 12 s on 4 vCPUs (AMD EPYC).", "r²SCAN single point, 9 runs: from 5 s (5 atoms, 196 k-points, spin-polarised) to 15 s (10 atoms, 288 k-points, spin-polarised, light settings) on 4 vCPUs (AMD EPYC), summing to 87 s.", "r²SCAN single point, 2 runs (10 atoms, 288 k-points, spin-polarised, light settings): 9 s each on 16 vCPUs (AMD EPYC).", "r²SCAN relaxation (5 atoms, 700 k-points, 6 steps): 13 s on 4 vCPUs (AMD EPYC).", "r²SCAN single point with band energies (5 atoms, 847 k-points, bands at 375 k-points): 13 s on 4 vCPUs (AMD EPYC).", "Together these used 13 vCPU-minutes."]}}